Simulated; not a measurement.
{"subject": "Diffusion of one W adatom on Cu(100) with Ga in a quarter of its top layer", "series": ["Adatoms on Cu(100) with Ga in a quarter of its top layer, in which the adatom changes", "W adatoms on Cu(100), with a solute in a quarter of its top layer, in which the solute changes"], "substrate": "The cell has Cu₇₆Ga₄ and one adatom, in 10.07 × 10.07 Å at 90°, and is 22.6 Å high. It was cut from the fcc crystal (a = 3.561 Å in r²SCAN+rVV10), with close-packed rows along x, and its lowest 32 atoms are held. The added element's arrangement is a chosen model, p(2×2), and wasn't compared with others, such as mixed, clustered or misfitted ones. The clean slab was relaxed in each semilocal method, also from one random shake, which found nothing lower by over 0.02 eV. No other reconstruction was tried, whatever the real face does.", "method": {"r²SCAN+rVV10": "Plane-wave PAW in the DFT code, with a cutoff of 450 eV (the middle of a smooth one), 3 × 3 k-points centred on Γ, Gaussian smearing of 0.15 eV extrapolated to zero, and a dipole correction. Spin is collinear, with a free moment. Each site and saddle is converged to 0.03 eV/Å on DFT's own forces, and each saddle's DFT curvature along its path is negative or nearly zero, unless a doubt says otherwise. Forces had an SCF tolerance of 1e-6 eV an atom, which is looser than the default. Each energy had the default, and the program's search for lower electronic states.", "PBEsol": "Converged in the same way at its own lattice constant (+0.1%), with a cutoff of 420 eV. Its points began at r²SCAN+rVV10's, and it had no search of its own for other sites or paths.", "RPBE": "Converged in the same way at its own lattice constant (+3.2%), with a cutoff of 420 eV. Its points began at r²SCAN+rVV10's, and it had no search of its own for other sites or paths.", "search": "The learned potential PET-MAD-S v1.6.0 and then PET-OMat-S v1.0.0, corrected to this case's 47 r²SCAN+rVV10 points, proposed the structures. From 9 unlike places it found 1 site and traced 2 paths between sites, and 5 exchanges with one surface atom, of which DFT followed the lowest if it came within about 0.6 eV of the hops. Every energy here is DFT's, but which sites a saddle joins, and the stability of each point in other directions, rest on that corrected potential.", "left_out": "The energies have no zero-point or thermal part, and no spin–orbit coupling. The cell is neutral, and the surface has no defects but those named."}, "known_errors": ["No measurement on a strained, capped, alloyed or partly covered metal was compared. Against 87 measured barriers on flat faces, mostly of metals, r²SCAN+rVV10's median error is 26% (0.08 eV), more often too high than too low, which misses our mark of 20%. Between cases that share an adatom or a substrate and differ by over 0.1 eV, it has the right order in 169 of 186 pairs, with a mean error of 47% of the mean difference. The measurements have errors too, and those of different laboratories sometimes differ severalfold. On the 67 that all three have, the median errors are 25% in r²SCAN+rVV10, 26% in PBEsol and 19% in RPBE.", "Against 26 measured adsorption energies of metal atoms, nearly all on metals, r²SCAN+rVV10's median error is 26% (0.53 eV; always guessing the measured median gives 15%), and it binds too strongly in 21. That misses our mark of 10%.", "A harder search from other starts, begun on another potential, was made for 24 random cases of this sort. It changed none of 31 barriers by over 0.03 eV, and 2 more had a value in only one of the searches. Rearranged structures are only met by chance, and it met one over 0.1 eV below the usual search's lowest in 1 of those cases. In one its lowest site was 1.6 eV (20%) higher.", "In 15 random cases on flat metals, two more layers with a finer k-mesh and more vacuum changed barriers by a mean of 0.01 eV (2% of their mean size) and at most 0.03 eV, and adsorption energies by a mean of 0.04 eV (1% or less of their mean size) and at most 0.14 eV. In 1 case the larger cell gave no barrier. In one more the two cells' lowest sites were unlike structures, 2.8 eV apart.", "In 11 random cases on flat metals, a wider cell changed barriers by a mean of 0.01 eV (3% of their mean size) and at most 0.07 eV, and adsorption energies by a mean of 0.04 eV (1% of their mean size) and at most 0.11 eV. In one more the two cells' lowest sites were unlike structures, 1.1 eV apart."], "meanings": "An adsorption energy is from the clean slab and the free atom, and is negative where the atom binds. A barrier for hopping is the highest saddle on the lowest route that was found from the adatom's lowest site to a copy of it, less that site's energy. A structure counts as rearranged, and not as a site, if an atom of the slab has left its place, or if the adatom lies over 2 Å below where it would touch the slab from above (by covalent radii). In an exchange the adatom takes a surface atom's place, and that atom becomes the adatom. Its barrier also counts from the lowest site.", "doubts": ["Some of these results are doubtful; see the notes after them."], "energies_eV": {"barrier for hopping, in the easiest direction": {"r²SCAN+rVV10": 0.692, "PBEsol": 0.925, "RPBE": 0.685}, "barrier for exchange with a surface atom": {"r²SCAN+rVV10": 0.359, "PBEsol": 0.298, "RPBE": 0.25}, "adsorption energy": {"r²SCAN+rVV10": -3.46, "PBEsol": -4.142, "RPBE": -3.029}, "energy after an exchange, from the adatom's lowest site": {"r²SCAN+rVV10": -1.578}, "adsorption energy in the rearranged structure": {"r²SCAN+rVV10": -4.992}}, "agreement_between_methods": ["The barrier for hopping spans 0.240 eV among these 3 methods, or 31% of their mean size.", "The adsorption energy spans 1.113 eV among these 3 methods, or 31% of their mean size.", "Of the easiest hop and exchange, exchange is lower in r²SCAN+rVV10, PBEsol and RPBE.", "They agree on the sign of each energy that more than one of them gives."], "rates_per_second": {"about": "At 25, 100, 250 and 400 °C, for crossing one copy of that saddle from the site that its barrier counts from, by transition-state theory with no tunnelling or recrossing. Every method takes r²SCAN+rVV10's prefactors, which treat the adatom alone, on a held slab, as a quantum harmonic oscillator. The prefactors haven't been checked against measurements, and an error of 0.1 eV in a barrier changes a rate 49-fold at 25 °C and 5.6-fold at 400 °C.", "hopping, in the easiest direction": {"prefactor": "2.3e12, 2.3e12, 2.3e12, 2.3e12 (from vibrations of 2.3, 2.7 and 3.2 THz at the site, and 2.5 and 3.4 THz across the saddle)", "r²SCAN+rVV10": "4.6e0, 1.0e3, 4.9e5, 1.5e7", "PBEsol": "5.3e-4, 7.3e-1, 2.8e3, 2.7e5", "RPBE": "6.0e0, 1.3e3, 5.7e5, 1.7e7", "fastest_over_slowest": "1.1e4, 1.7e3, 2.1e2, 63"}, "exchange with a surface atom": {"prefactor": "2.3e12, 2.3e12, 2.3e12, 2.3e12 (assumed to be that for hopping in the easiest direction, so these rates may be tenfold off or more)", "r²SCAN+rVV10": "1.9e6, 3.2e7, 7.9e8, 4.7e9", "PBEsol": "2.1e7, 2.1e8, 3.1e9, 1.3e10", "RPBE": "1.4e8, 9.6e8, 8.9e9, 3.1e10", "fastest_over_slowest": "70, 30, 11, 6.5"}}, "routes_in_r²SCAN+rVV10": {"barrier for hopping, in the easiest direction": "Routes of this height span the whole plane. On the corrected potential one of them has 2 moves, of 2.4 and 2.6 Å, and advances by (0.0, -5.0) Å.", "barrier for exchange with a surface atom": "On the corrected potential the Ga atom that is pushed out ends 3.7 Å from where the adatom was."}, "sites_and_saddles_in_r²SCAN+rVV10": {"lowest site": {"place": "a fourfold hollow", "nearest_neighbours_A": "1 Cu at 2.50, 2 Cu at 2.52, 1 Ga at 2.54", "height_over_the_clean_slab's_outermost_atom_A": 1.66, "most_displaced_atom_of_the_slab": "Ga, by 0.14 Å", "adatom's_Bader_charge_e": 0.21, "adatom's_Hirshfeld_moment_muB": 3.18, "cell's_moment_muB": 3.34, "change_in_the_work_function_eV": -0.41, "atoms_around_the_adatom_A": "W 0.00 0.00 0.00; Cu -1.25 -1.25 -1.78; Cu -1.27 1.33 -1.73; Cu 1.33 -1.27 -1.73; Ga 1.40 1.40 -1.59; Cu 0.06 0.06 -3.53"}, "saddle of the hop": {"energy_over_the_lowest_site_eV": 0.692, "place": "0.2 Å from a bridge", "nearest_neighbours_A": "1 Cu at 2.40, 1 Ga at 2.50", "height_over_the_clean_slab's_outermost_atom_A": 1.84, "most_displaced_atom_of_the_slab": "Ga, by 0.20 Å", "adatom's_Bader_charge_e": 0.19, "adatom's_Hirshfeld_moment_muB": 3.78, "cell's_moment_muB": 3.77, "change_in_the_work_function_eV": -0.44, "adatom's_rough_share_of_the_motion_along_the_path": 0.92, "atoms_around_the_adatom_A": "W 0.00 0.00 0.00; Cu 0.00 -1.16 -2.10; Ga 0.00 1.68 -1.85; Cu -2.46 -1.05 -1.91; Cu 2.46 -1.05 -1.91; Cu -2.52 1.45 -1.90; Cu 2.52 1.45 -1.90; Cu -1.26 0.23 -3.73; Cu 1.26 0.23 -3.73; Ga 0.00 -3.55 -1.84"}, "saddle of the exchange": {"energy_over_the_lowest_site_eV": 0.359, "nearest_neighbours_A": "2 Cu at 2.41, 1 Ga at 2.49, 1 Cu at 2.55", "height_over_the_clean_slab's_outermost_atom_A": 1.27, "most_displaced_atom_of_the_slab": "Ga, by 1.27 Å, with its neighbours 2 Cu at 2.33, 1 W at 2.49, 1 Cu at 2.57 Å", "adatom's_Bader_charge_e": 0.29, "adatom's_Hirshfeld_moment_muB": 2.6, "cell's_moment_muB": 2.92, "change_in_the_work_function_eV": -0.17, "adatom's_rough_share_of_the_motion_along_the_path": 0.3, "atoms_around_the_adatom_A": "W 0.00 0.00 0.00; Cu -1.63 1.11 -1.40; Cu 1.11 -1.63 -1.40; Ga 1.72 1.72 -0.52; Cu -1.51 -1.52 -1.38; Cu -0.19 -0.19 -3.03; Cu -0.26 2.28 -3.11; Cu 2.28 -0.26 -3.11; Cu 3.71 0.87 -1.40; Cu 0.87 3.71 -1.40; Cu -1.59 3.56 -1.41; Cu 3.56 -1.59 -1.41"}, "end of the exchange": {"energy_over_the_lowest_site_eV": -1.578, "nearest_neighbours_A": "1 Ga at 2.53, 2 Cu at 2.56, 3 Cu at 2.60, 2 Cu at 2.61, 1 Cu at 2.62", "height_over_the_clean_slab's_outermost_atom_A": 0.02, "most_displaced_atom_of_the_slab": "Ga, by 2.51 Å, with its neighbours 1 Cu at 2.45, 2 Cu at 2.49, 1 W at 2.53 Å", "place": "in the place of the atom that it pushed out", "adatom's_Bader_charge_e": 0.4, "adatom's_Hirshfeld_moment_muB": 1.39, "cell's_moment_muB": 2.22, "change_in_the_work_function_eV": -0.01, "atoms_around_the_adatom_A": "W 0.00 0.00 0.00; Ga 1.38 1.38 1.62; Cu -2.55 0.03 -0.14; Cu 0.03 -2.55 -0.14; Cu -1.24 -1.24 -1.92; Cu -1.22 1.29 -1.90; Cu 1.29 -1.22 -1.90; Cu 0.03 2.61 -0.07; Cu 2.61 0.03 -0.07; Cu 1.29 1.29 -1.88; Cu -2.46 -2.46 -0.14; Cu -2.46 2.52 -0.13; Cu 2.52 -2.46 -0.13; Cu 2.60 2.60 -0.11; Cu 0.03 0.03 -3.70"}, "rearranged structure": {"energy_over_the_lowest_site_eV": -1.531, "nearest_neighbours_A": "1 Cu at 2.52, 1 Cu at 2.55, 1 Cu at 2.57, 2 Cu at 2.58, 2 Ga at 2.58, 1 Cu at 2.59", "height_over_the_clean_slab's_outermost_atom_A": -0.03, "most_displaced_atom_of_the_slab": "Cu, by 2.54 Å, with its neighbours 2 Cu at 2.48, 1 Cu at 2.49, 2 Cu at 2.50, 1 Cu at 2.53, 1 Cu at 2.54, 1 W at 2.55 Å", "adatom's_Bader_charge_e": 0.39, "adatom's_Hirshfeld_moment_muB": 0.33, "cell's_moment_muB": 0.42, "change_in_the_work_function_eV": -0.17, "atoms_around_the_adatom_A": "W 0.00 0.00 0.00; Cu -2.51 -0.07 -0.06; Cu 2.55 -0.02 -0.08; Cu -1.26 1.24 -1.87; Cu 1.26 1.24 -1.88; Ga 0.01 -2.58 0.14; Ga 0.02 2.58 0.14; Cu -1.25 -1.28 -1.87; Cu 1.26 -1.27 -1.87; Cu -2.45 2.48 -0.05; Cu 2.49 2.46 -0.07; Cu 2.52 -2.51 -0.07; Cu -2.51 -2.53 -0.07; Cu 0.01 -0.02 -3.66"}}, "clean_surface": {"work_function_eV": {"r²SCAN+rVV10": 4.66, "PBEsol": 4.63, "RPBE": 4.32}, "top_layer's_d_band_centre_from_the_Fermi_level_eV": {"r²SCAN+rVV10": {"Cu": -2.7}}}, "free_atom": {"moment_muB": {"r²SCAN+rVV10": 6.0, "PBEsol": 6.0, "RPBE": 6.0}, "note": "Each is that method's lowest state, while the real atom has 4 unpaired electrons (by ASE's table)."}, "notes_on_the_results": {"doubts": ["The search met a structure in which the atom has gone beneath the surface, or displaced or reacted with its atoms, and which is 1.53 eV lower in r²SCAN+rVV10. So any barriers are those of a metastable adatom, and the barrier to that structure, which wasn't calculated, may be lower.", "The methods give the adatom unlike spins at its lowest site, with 3.2 μB in r²SCAN+rVV10, 1.5 μB in PBEsol and 2.7 μB in RPBE."]}, "run_times": ["r²SCAN+rVV10 relaxation of a bulk metal in the DFT code (1 atoms): 8 s on 8 vCPUs (AMD EPYC).", "r²SCAN+rVV10 relaxation of a clean slab (80 atoms): 376 s on 16 vCPUs (AMD EPYC).", "search for sites and paths on the learned potential PET-MAD-S v1.6.0 (81 atoms): 503 s on 8 vCPUs (AMD EPYC).", "r²SCAN+rVV10 single points that steer the search in the DFT code, 10 runs (81 atoms): 163 to 380 s each on 16 vCPUs (AMD EPYC, AMD EPYC 9755, Intel Xeon, Intel Xeon 6975P-C).", "search for sites and paths on the learned potential PET-OMat-S v1.0.0, corrected to the DFT points so far, 3 runs (81 atoms): 233 to 352 s each on 8 vCPUs (AMD EPYC).", "r²SCAN+rVV10 points that settle a minimum, and its search for lower states, in the DFT code, 3 runs (81 atoms): 1,010 to 1,365 s each on 16 vCPUs (AMD EPYC, Intel Xeon).", "r²SCAN+rVV10 points that settle a saddle, and its search for lower states, in the DFT code, 3 runs (81 atoms): 685 to 1,479 s each on 16 vCPUs (AMD EPYC, Intel Xeon).", "r²SCAN+rVV10 single point of a clean slab, with the search for lower states, in the DFT code (80 atoms): 848 s on 16 vCPUs (Intel Xeon).", "r²SCAN+rVV10 states of a free atom in the DFT code (1 atoms): 31 s on 8 vCPUs (AMD EPYC).", "r²SCAN+rVV10 single points for the adatom's vibrations in the DFT code, 2 runs (81 atoms): 933 to 1,046 s each on 16 vCPUs (AMD EPYC 9755).", "PBEsol relaxation of a bulk metal in the DFT code (1 atoms): 7 s on 8 vCPUs (AMD EPYC).", "PBEsol relaxation of a clean slab, 2 runs (80 atoms): 35 to 385 s each on 16 vCPUs (AMD EPYC, Intel Xeon).", "PBEsol single point of a clean slab, with the search for lower states, in the DFT code (80 atoms): 220 s on 16 vCPUs (AMD EPYC).", "PBEsol states of a free atom in the DFT code (1 atoms): 13 s on 8 vCPUs (AMD EPYC).", "PBEsol points that settle a minimum, and its search for lower states, in the DFT code (81 atoms): 538 s on 16 vCPUs (AMD EPYC).", "PBEsol points that settle a saddle, and its search for lower states, in the DFT code, 3 runs (81 atoms): 382 to 695 s each on 16 vCPUs (AMD EPYC, Intel Xeon).", "RPBE relaxation of a bulk metal in the DFT code (1 atoms): 6 s on 8 vCPUs (AMD EPYC).", "RPBE relaxation of a clean slab, 2 runs (80 atoms): 36 to 466 s each on 16 vCPUs (AMD EPYC, Intel Xeon).", "RPBE single point of a clean slab, with the search for lower states, in the DFT code (80 atoms): 439 s on 16 vCPUs (Intel Xeon).", "RPBE states of a free atom in the DFT code (1 atoms): 13 s on 8 vCPUs (AMD EPYC).", "RPBE points that settle a minimum, and its search for lower states, in the DFT code (81 atoms): 678 s on 16 vCPUs (Intel Xeon).", "RPBE points that settle a saddle, and its search for lower states, in the DFT code, 3 runs (81 atoms): 454 to 691 s each on 16 vCPUs (AMD EPYC, Intel Xeon)."]}